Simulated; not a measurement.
{"formula": "LuBiO3", "space_group": "Pnma", "property": "point defect", "of": {"defect": "F on O's site", "site": ["O", "8d", 0.1828, 0.5635, 0.669]}, "method": {"name": "HSE06 supercell at one k-point, with the atoms held where r²SCAN left them after a search in PBEsol, and corrected for its size", "program": "VASP 6.6.1, with our DFT code for the band gap and the permittivities, and pydefect 0.10.1 for the correction"}, "notes": ["Only the nearest neighbours are listed, so longer bonds may be left out.", "In such a compound of Bi, HSE06's gap may be too wide as well as too narrow, and the levels' depths err with it.", "The remaining notes are on the crystal's structure and ground state.", "With spin–orbit coupling a gap in r²SCAN is usually too narrow, so it needn't be nearer the real one than the gap without."], "caution": "Some of these results are doubtful; see the notes after them.", "values": {"host_band_gap_eV": 3.96, "stable_charges": null, "transition_levels": [{"charges": "+1/-1", "above_valence_band_eV": null, "below_conduction_band_eV": null}]}, "structure": {"cell": {"a": 6.122, "b": 8.282, "c": 5.683}, "sites": [["Lu", "4a", 0, 0, 0], ["Bi", "4c", 0.0333, 0.25, 0.4878], ["O", "4c", 0.4538, 0.25, 0.639], ["O", "8d", 0.1828, 0.5635, 0.669]], "relaxed_in": "r²SCAN", "starting_structure": "a calculated one from the Open Quantum Materials Database"}, "ground_state": {"method": "r²SCAN", "program": "our DFT code", "energy_above_hull_meV_per_atom": 36, "magnetic_order": "none"}, "notes_on_the_results": {"notes": ["Charges from +1 to −1 were calculated, in a supercell of 80 atoms whose images lie 11.4 Å apart. There, at one mean-value k-point, away from Γ, VASP relaxed 13 defect structures with PBEsol, and then, with r²SCAN, the best at each charge that the defect held. A relaxation stops, often at its first step in the second functional, once it is predicted to gain under 4 meV more in the first or 8 meV in the second, and that gain is counted. One that runs out of steps may have up to 50 meV left. The size correction (after Kumagai and Oba) uses a static permittivity of 25 to 45 by axis. Of two sites it is on the one that is lowest at a charge of +1, by 0.20 eV in PBEsol. Its other charges were started only there, and on another site its levels may differ.", "VASP then ran HSE06 on four of the defect's structures and on the perfect cell, with the atoms held. Those are the states that were stable in r²SCAN or might become so, and the hybrid hasn't tested any other charge. The valence-band top is the perfect cell's highest level, moved by r²SCAN's step from its k-point to the true top, and the gap of 4.0 eV is HSE06's by our DFT code. These values leave out spin–orbit coupling, which narrows the ground state's gap by 0.46 eV.", "The study in r²SCAN has these doubts. At a charge of −1, but for the move of the conduction-band bottom to HSE06's, electrons are bound hardly more deeply than in the perfect crystal, if at all, and may lie on the host. So that charge isn't counted. Whether a charge more negative than +1 is stable isn't known, since that turns on an energy that this method can't give. The hybrid ran only on its structures, so a level beside a charge of −1 isn't settled here either.", "As the Fermi level rises through the gap, the defect's charge seems to go from +1 to −1. (+1/−1) isn't settled, and came out 3.00 eV above the valence-band top and 0.96 eV below the conduction-band bottom. It takes more than one electron at once (negative U), and there the charge 0 lies 0.32 eV higher.", "Counting from the valence-band top, the study from r²SCAN's energies, in the same gap, has (+1/−1) at 2.99 eV. Not all of that study's levels are settled.", "At a charge of +1, it has 2 Lu at 2.27 Å and 1 Bi at 2.72 Å, where O had 1 Bi at 2.22 Å and 2 Lu at 2.24 Å. At a charge of −1, it has 2 Lu at 2.27 Å, where O had 1 Bi at 2.22 Å and 2 Lu at 2.24 Å (of which 1 Bi is now 2.77 Å away), and one O atom has moved 1.1 Å off its site.", "Another form of this crystal is 5 meV per atom lower, so this one may be unstable to a distortion that this supercell can't hold.", "The remaining notes are on the crystal's structure and ground state.", "Without spin–orbit coupling, a wide gap in r²SCAN of an oxide of Bi is typically within about 10% of the measured edge of absorption."], "on_the_method": {"known_error": "Twenty donors' levels were 0.13 eV from measured ones on average, but the eight deeper than 0.1 eV were 0.3 off and the worst 1.2."}}, "run_times": {"this_property": ["Our DFT code, r²SCAN single point (20 atoms, 36 k-points): 10 s on 4 vCPUs (AMD EPYC).", "Our DFT code, HSE06 single point with band energies (20 atoms, 24 k-points, bands at 3 k-points): 95 s on 16 vCPUs (AMD EPYC).", "Our DFT code, r²SCAN single point with band energies (20 atoms, 64 k-points, bands at 4 k-points): 17 s on 4 vCPUs (AMD EPYC).", "Our DFT code, r²SCAN DFPT Γ-point phonons, permittivity and Born charges with their ground state (20 atoms, 36 k-points, further k-points of its own for the field's response): 74 s on 16 vCPUs (AMD EPYC).", "pydefect, finite-size charge corrections, 22 runs: 2 to 3 s each on 4 vCPUs, summing to 51 s.", "Its runs, timed or not, include those on the perfect crystal, and the semilocal search for the defect's structures."]}}